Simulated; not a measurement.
{"formula": "CaScAlSiO6", "space_group": "C2", "property": "elastic stiffness", "method": {"name": "r²SCAN, from the stresses under strains of about 1% with the atoms relaxed, at 0 K", "program": "dft", "known_error": "In our tests of r²SCAN on semiconductors and insulators without moments, the bulk modulus was typically 6% from the measured one (167 crystals), and the shear modulus 4%, mostly too high (57)."}, "notes": ["The constants are the independent ones, in Voigt's notation, with x along a and y in the plane of a and b.", "The first three moduli are a polycrystal's, as Hill's means of Reuss's and Voigt's bounds, and they give the sound speeds and the Debye temperature. The hydrostatic bulk modulus is a single crystal's, in the limit of zero pressure. The minimum conductivity is Cahill's estimate of what vibrations alone would carry in the same solid fully disordered, at high temperature, and isn't the crystal's.", "An elastically stable crystal can still have unstable vibrations.", "The remaining notes are on the crystal's structure and ground state.", "The gap in r²SCAN is typically 20 to 30% too narrow, by our tests."], "structure": {"cell": {"a": 9.913, "b": 8.987, "c": 5.466, "beta": 106.07}, "sites": [["Ca", "2a", 0, 0, 0], ["Ca", "2b", 0, 0.3779, 0.5], ["Sc", "2a", 0, 0.5903, 0], ["Sc", "2b", 0, 0.7828, 0.5], ["Al", "4c", 0.2109, 0.094, 0.5172], ["Si", "4c", 0.2071, 0.2777, 0.0146], ["O", "4c", 0.1062, 0.5935, 0.3822], ["O", "4c", 0.121, 0.7755, 0.8963], ["O", "4c", 0.1291, 0.9283, 0.4081], ["O", "4c", 0.1386, 0.4386, 0.9254], ["O", "4c", 0.146, 0.1709, 0.7626], ["O", "4c", 0.1475, 0.2117, 0.2439]], "relaxed_in": "r²SCAN", "starting_structure": "a calculated one from the Alexandria database"}, "values": {"bulk_modulus_GPa": 118, "shear_modulus_GPa": 67.2, "young_modulus_GPa": 169, "poisson_ratio": 0.26, "elastically_stable": true, "elastic_constants_GPa": {"C11": 203, "C12": 87.1, "C13": 68.0, "C22": 187, "C23": 68.1, "C33": 276, "C44": 76.0, "C55": 47.8, "C66": 80.8, "C15": 20.0, "C25": 16.6, "C35": 31.6, "C46": 4.4}, "density_g_per_cm3": 3.35, "hydrostatic_bulk_modulus_GPa": 112, "bulk_modulus_bounds_GPa": [112, 124], "shear_modulus_bounds_GPa": [63.9, 70.4], "universal_anisotropy_index": 0.61, "bulk_over_shear_modulus": 1.75, "young_moduli_along_x_y_z_GPa": [155, 144, 231], "linear_compressibilities_along_x_y_z_per_TPa": [3.04, 3.37, 2.52], "longitudinal_sound_speed_km_per_s": 7.87, "transverse_sound_speed_km_per_s": 4.48, "mean_sound_speed_km_per_s": 4.98, "debye_temperature_K": 653, "minimum_lattice_thermal_conductivity_W_per_m_K": 1.8}, "ground_state": {"method": "r²SCAN", "program": "dft", "energy_above_hull_meV_per_atom": 12, "magnetic_order": "none"}, "run_times": {"this_property": ["r²SCAN relaxation in a fixed cell for the elastic constants, 9 runs (20 atoms, 90 k-points): from 15 s (3 steps) to 39 s (5 steps) on 16 vCPUs (AMD EPYC), summing to 4.4 min."]}}